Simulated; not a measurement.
{"formula": "K2Tl3Cl5", "space_group": "C2/m", "property": "effective masses", "method": {"name": "r²SCAN+rVV10 without spin–orbit coupling or phonons, as the bare bands' conductivity masses, averaged over each edge's carriers at 300 K", "program": "The DFT code and BoltzTraP2 26.3.1", "known_error": "We have no test on bands as narrow as its holes', whose masses depend strongly on the functional, and whose real carriers often hop as small polarons, while in our tests the electrons' masses of 12 semiconductors were 8% off HSE06's."}, "notes": ["A carrier's mass is the harmonic mean over directions.", "The distance to the next band is the least at one k-point, among the states within 0.1 eV of the edge.", "Spin–orbit coupling on its heavy atoms can change the masses markedly.", "Coordinates of k are in the reciprocal axes of the conventional cell.", "The remaining notes are on the crystal's structure and ground state.", "Without spin–orbit coupling, the gap in r²SCAN+rVV10 of a halide of Tl or Pb is typically about 10% too narrow.", "With spin–orbit coupling a gap in r²SCAN+rVV10 is usually too narrow, so it needn't be nearer the real one than the gap without."], "structure": {"cell": {"a": 16.465, "b": 4.136, "c": 11.322, "beta": 126.67}, "sites": [["K", "4i", 0.1663, 0, 0.7678], ["Tl", "2a", 0, 0, 0], ["Tl", "4i", 0.3901, 0, 0.6361], ["Cl", "2d", 0, 0.5, 0.5], ["Cl", "4i", 0.2209, 0, 0.3022], ["Cl", "4i", 0.3868, 0, 0.0743]], "relaxed_in": "r²SCAN+rVV10", "starting_structure": "a calculated one from the Alexandria database"}, "values": {"electron_mass_mₑ": 0.93, "electron_masses_by_direction_mₑ": {"along b": 0.45, "at 2° from c": 1.1, "at 2° from the normal to the bc plane": 13}, "electron_density_of_states_mass_mₑ": 2.0, "effective_density_of_conduction_states_at_300_K_per_cm3": 7e+19, "conduction_bottom_at": "zone-boundary point k = (0.5, 0.5, 0)", "distance_to_the_next_conduction_band_eV": 0.34, "hole_mass_mₑ": 3.8, "hole_masses_by_direction_mₑ": {"normal to the bc plane": 2.1, "along c": 5.6, "along b": 8.4}, "hole_density_of_states_mass_mₑ": 8.0, "effective_density_of_valence_states_at_300_K_per_cm3": 5.7e+20, "valence_top_at": "near k = (0.96, 0.36, −0.47)", "distance_to_the_next_valence_band_eV": 0.04}, "ground_state": {"method": "r²SCAN+rVV10", "program": "dft", "energy_above_hull_meV_per_atom": 67, "magnetic_order": "none"}, "run_times": {"this_property": ["r²SCAN+rVV10 single point with band energies, 5 runs (10 atoms, 36 k-points): from 8 s (bands at 58 k-points) to 19 s (bands at 320 k-points) on 16 vCPUs (Intel Xeon), summing to 67 s.", "r²SCAN+rVV10 single point with band energies (10 atoms, 36 k-points, bands at 1 k-point): 9 s on 4 vCPUs (Intel Xeon).", "BoltzTraP2, band interpolation and Boltzmann transport (10 atoms, 4 bands, 564 irreducible k-points): 6 s on 4 vCPUs (AMD EPYC).", "Together these used 19 vCPU-minutes."]}}